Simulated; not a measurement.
{"material": "amorphous SiO₂/largely crystalline HfO₂ with an oxide layer of 75% Sr and 25% Sc", "family": "dipole layers between amorphous silica and largely crystalline hafnia", "design": {"dopant": "Sc", "codopant": "Sr", "share": 75}, "added_cations_1e14_per_cm2": {"Sc": 1.81, "Sr": 5.44}, "method": "Learned potentials made this structure. NEP89 quenched the two films, and PET-MAD relaxed them, and then, with every mass set to 25 u, melted the middle of the stack at 5000 K, held it at 3200 K for 4.5 ps, cooled it to 1400 K in 9 ps and then to 100 K, and relaxed it. r²SCAN at 500 eV (PAW, Γ point, dipole correction) then relaxed it for up to 12 steps, towards 0.12 eV/Å. Atoms tagged 0 stayed where the potentials put them, and those tagged 2 moved as one body. The undoped stacks' and crystalline oxides' values were calculated beforehand in the DFT code, with the same PAW files. A threshold shift is the vacuum step of a blank, which is the same stack with a layer of HfO₂, less this stack's.", "check_against_measurements": "This method missed its check: for six elements, differences between mean shifts were 0.32 V off, where 0.25 was allowed and predicting no change gives 0.44. That supports a large change's direction, and not its size. The other quantities are unchecked. Measured with Sc alone, in other stacks: −0.05 V for a whole film of its oxide, with fixed charge taken out (Adachi et al., ECS Transactions 11(4), 157, 2007). Measured with Sr alone, in other stacks: the most negative of five caps of unknown dose (Kirsch et al., Applied Physics Letters, 2008), whose shifts were 0.25 to 0.6 V in size (Sivasubramani et al., VLSI Symposium 2007).", "limits": "There is no silicon channel, gate metal or fixed charge, and the layer was put at the interface by hand. The potentials have no explicit long-range electrostatics. PET-MAD's energies favour large dipoles more than r²SCAN's do, so it probably exaggerates differences between layers. The slab's free faces can set its gap. The melt's height is fixed by an assumed volume for each oxide, which the added thickness mostly repeats.", "note": "This is one small glass. Its step scatters from glass to glass by 0.6 to 1.2 V, depending on the layer, so only the mean of many is a prediction. A state's shares are as the DFT code divides it among the atoms, and another division would give other shares.", "zero_of_the_shifts": "The blank only adds HfO₂ to HfO₂, which should shift nothing, yet its vacuum step lies 0.26 ± 0.05 V from that of the stack with no layer, for an unknown cause. So the zero of these shifts is unsure by about that much, and those from the blank were mostly more negative than the measured ones.", "threshold_shift_of_all_cells_V": {"mean": -0.955, "standard_error": 0.077, "cells": 127, "mean_from_the_stack_with_no_layer": -0.691}, "r2SCAN": {"vacuum_step_hafnia_less_silica_eV": 0.32, "slab_gap_eV": 3.635, "highest_filled_state_shares": {"O": 0.95, "Si": 0.0, "Hf": 0.05, "Sr": 0.0, "Sc": 0.0}, "lowest_empty_state_shares": {"O": 0.6, "Si": 0.12, "Hf": 0.03, "Sr": 0.25, "Sc": 0.0}, "threshold_shift_V": -1.708, "largest_force_left_eV_per_angstrom": 0.193, "dopants": {"Sc": {"effective_coordination_number": 4.75, "oxygen_bond_angstrom": 2.06, "share_of_its_oxygens_on_Si": 0.33, "share_of_its_oxygens_on_Hf": 0.67}, "Sr": {"effective_coordination_number": 5.36, "oxygen_bond_angstrom": 2.531, "share_of_its_oxygens_on_Si": 0.52, "share_of_its_oxygens_on_Hf": 0.63}}, "Si_O_Si_bridges": 43, "oxygens_on_one_Si": 10, "O_O_bonds": 0}, "structure_from_the_learned_potentials": {"cell_angstrom": [10.5, 10.5, 29.0], "elements": "O O O Si O O Si Si O O O O O O Si O O Si Si O O O Si O O Si Si Si Si O O O Si Si O O O O O O O O O Si O Si O O O O O O Si Si Si O Si O Si O Si O O Si O Si Si O O O O O O O Hf O O O Hf O O O Hf O O O O Hf Hf Hf O Hf Hf Hf O Hf Hf O Hf O Hf Hf O O O Hf Hf O O O O O Hf O O O Hf O O O Hf Hf O Hf O Hf Hf O O O O O O O O O Hf O O O O O O O O O Sr Sr O O Sr Sr O O Sc O O Sr Sr O Sc", "tags": "00101011101100111000011000001111010101111000110011001100011111110000110021212221121112122211212111211121221221111212221222212111111222112222121211111111111111111", "positions_angstrom": [[1.993, 1.491, 8.825], [4.124, 2.274, 7.429], [1.988, 9.628, 17.271], [9.264, 4.665, 5.904], [0.65, 6.463, 12.581], [5.684, 2.677, 5.397], [4.492, 9.95, 9.494], [5.124, 4.331, 9.933], [8.97, 9.208, 10.279], [8.797, 4.752, 7.459], [9.208, 8.1, 12.672], [0.929, 5.926, 9.897], [2.145, 7.383, 7.889], [10.11, 0.345, 8.581], [10.085, 7.119, 13.642], [0.891, 9.576, 11.883], [6.409, 4.428, 8.947], [0.971, 0.713, 7.818], [4.201, 2.12, 5.823], [4.209, 0.537, 5.461], [8.827, 8.846, 5.914], [4.012, 1.618, 12.669], [8.686, 10.381, 9.163], [0.707, 1.694, 6.535], [6.186, 9.282, 5.893], [2.077, 8.446, 6.656], [9.853, 7.606, 6.224], [4.667, 9.713, 6.282], [5.139, 1.69, 11.545], [2.871, 7.735, 11.19], [0.442, 8.054, 14.677], [8.167, 5.038, 12.218], [0.854, 7.152, 8.853], [8.992, 4.007, 11.342], [7.365, 2.613, 7.528], [5.518, 3.283, 11.182], [4.688, 10.034, 7.87], [2.938, 10.0, 10.032], [2.612, 4.904, 11.904], [0.796, 8.494, 9.729], [4.695, 9.9, 17.152], [10.065, 7.369, 7.85], [2.804, 2.816, 5.25], [7.881, 3.848, 8.446], [5.042, 0.835, 10.151], [8.026, 1.191, 11.702], [1.689, 9.894, 7.261], [1.978, 3.761, 7.527], [0.103, 4.104, 11.554], [4.903, 7.164, 12.614], [3.549, 8.567, 5.981], [7.71, 10.076, 7.917], [1.939, 8.97, 10.711], [1.182, 5.336, 11.452], [2.926, 2.761, 8.396], [8.186, 3.61, 5.231], [1.425, 3.113, 6.141], [5.093, 8.558, 10.139], [9.679, 9.31, 11.742], [6.509, 0.995, 12.254], [4.53, 7.304, 11.086], [8.022, 1.037, 10.092], [8.558, 2.629, 12.145], [3.351, 9.42, 16.358], [9.304, 6.249, 5.488], [7.235, 2.443, 5.906], [7.643, 9.903, 6.307], [7.726, 0.898, 5.615], [8.76, 3.696, 9.773], [3.714, 3.651, 9.475], [0.268, 4.088, 5.571], [0.856, 7.983, 5.672], [8.386, 4.868, 23.716], [4.3, 8.322, 20.122], [1.842, 3.115, 23.34], [9.591, 2.772, 14.689], [8.384, 1.368, 23.712], [0.37, 10.116, 21.955], [9.757, 8.365, 22.242], [6.917, 7.679, 16.358], [3.153, 10.196, 14.931], [0.368, 3.117, 21.953], [3.723, 5.854, 16.475], [4.666, 6.724, 18.107], [0.542, 2.448, 16.946], [3.093, 10.123, 21.757], [0.091, 5.093, 17.823], [1.842, 10.116, 23.343], [1.843, 6.614, 23.336], [7.093, 6.615, 23.344], [3.416, 7.843, 16.002], [0.269, 3.317, 18.748], [4.508, 8.368, 22.239], [0.192, 9.188, 16.476], [3.137, 8.368, 23.709], [5.741, 0.784, 18.33], [6.367, 7.738, 18.197], [6.906, 9.571, 18.785], [7.089, 3.115, 23.341], [2.001, 2.5, 19.29], [7.777, 3.263, 19.713], [6.293, 3.432, 16.522], [0.694, 1.367, 23.769], [4.463, 1.356, 19.797], [3.137, 4.865, 23.707], [9.756, 1.366, 22.241], [3.814, 3.238, 19.03], [5.945, 8.369, 23.769], [5.618, 3.115, 21.951], [5.264, 4.965, 15.76], [8.862, 2.807, 18.152], [4.814, 5.87, 10.35], [8.692, 10.288, 19.592], [3.095, 6.617, 21.753], [10.232, 0.182, 15.248], [5.621, 6.617, 21.954], [4.504, 1.365, 22.241], [0.696, 4.868, 23.766], [7.88, 6.498, 18.54], [8.344, 10.116, 21.758], [7.092, 10.116, 23.341], [9.754, 4.866, 22.241], [8.387, 8.366, 23.714], [3.336, 6.676, 19.681], [0.696, 8.363, 23.767], [10.01, 6.6, 19.133], [9.306, 1.642, 16.368], [7.224, 1.357, 19.699], [2.693, 5.424, 14.842], [9.915, 1.349, 20.117], [7.1, 1.415, 16.679], [8.343, 6.616, 21.758], [0.371, 6.615, 21.947], [5.944, 4.866, 23.766], [9.578, 10.394, 17.723], [9.575, 4.661, 20.078], [4.508, 4.866, 22.237], [5.942, 1.365, 23.767], [3.09, 3.111, 21.754], [3.135, 1.367, 23.717], [4.192, 4.873, 20.165], [8.34, 3.119, 21.757], [9.612, 8.508, 20.038], [5.623, 10.117, 21.948], [1.461, 7.075, 19.267], [9.098, 0.181, 12.394], [5.473, 0.693, 14.649], [2.004, 0.052, 19.675], [4.644, 2.275, 17.276], [6.422, 2.997, 14.463], [0.658, 4.493, 15.601], [2.734, 7.556, 13.706], [2.914, 4.651, 17.801], [7.973, 4.452, 16.115], [8.372, 6.39, 16.464], [6.211, 3.757, 18.65], [9.881, 7.555, 17.244], [4.528, 4.565, 13.3], [1.393, 0.969, 13.686], [9.302, 6.022, 14.531], [8.146, 3.988, 14.064]]}, "structure_after_r2SCAN": {"cell_angstrom": [10.5, 10.5, 29.0], "elements": "O O O Si O O Si Si O O O O O O Si O O Si Si O O O Si O O Si Si Si Si O O O Si Si O O O O O O O O O Si O Si O O O O O O Si Si Si O Si O Si O Si O O Si O Si Si O O O O O O O Hf O O O Hf O O O Hf O O O O Hf Hf Hf O Hf Hf Hf O Hf Hf O Hf O Hf Hf O O O Hf Hf O O O O O Hf O O O Hf O O O Hf Hf O Hf O Hf Hf O O O O O O O O O Hf O O O O O O O O O Sr Sr O O Sr Sr O O Sc O O Sr Sr O Sc", "tags": "00101011101100111000011000001111010101111000110011001100011111110000110021212221121112122211212111211121221221111212221222212111111222112222121211111111111111111", "positions_angstrom": [[1.993, 1.491, 8.825], [4.124, 2.274, 7.429], [2.363, 9.832, 17.212], [9.264, 4.665, 5.904], [0.832, 6.53, 12.556], [5.684, 2.677, 5.397], [4.519, 9.982, 9.493], [5.124, 4.366, 9.902], [8.988, 9.248, 10.272], [8.797, 4.752, 7.459], [9.34, 8.167, 12.628], [1.002, 5.922, 9.878], [2.145, 7.383, 7.889], [10.11, 0.345, 8.581], [10.279, 7.257, 13.587], [0.94, 9.694, 11.825], [6.416, 4.453, 8.915], [0.971, 0.713, 7.818], [4.201, 2.12, 5.823], [4.209, 0.537, 5.461], [8.827, 8.846, 5.914], [4.077, 1.703, 12.66], [8.682, 10.402, 9.163], [0.707, 1.694, 6.535], [6.186, 9.282, 5.893], [2.077, 8.446, 6.656], [9.853, 7.606, 6.224], [4.667, 9.713, 6.282], [5.185, 1.757, 11.525], [2.938, 7.789, 11.212], [0.683, 8.177, 14.577], [8.16, 5.117, 12.152], [0.854, 7.152, 8.853], [9.017, 4.086, 11.316], [7.365, 2.613, 7.528], [5.554, 3.34, 11.145], [4.688, 10.034, 7.87], [2.96, 10.002, 9.989], [2.669, 4.819, 11.896], [0.818, 8.473, 9.754], [5.087, 10.093, 17.031], [10.065, 7.369, 7.85], [2.804, 2.816, 5.25], [7.881, 3.848, 8.446], [5.051, 0.875, 10.147], [8.068, 1.267, 11.667], [1.689, 9.894, 7.261], [1.978, 3.761, 7.527], [0.119, 4.2, 11.568], [5.034, 7.142, 12.54], [3.549, 8.567, 5.981], [7.71, 10.076, 7.917], [1.969, 8.992, 10.712], [1.27, 5.358, 11.442], [2.926, 2.761, 8.396], [8.186, 3.61, 5.231], [1.425, 3.113, 6.141], [5.144, 8.603, 10.126], [9.742, 9.406, 11.718], [6.553, 1.083, 12.224], [4.582, 7.33, 11.041], [8.032, 1.089, 10.055], [8.608, 2.695, 12.085], [3.728, 9.518, 16.345], [9.304, 6.249, 5.488], [7.235, 2.443, 5.906], [7.643, 9.903, 6.307], [7.726, 0.898, 5.615], [8.792, 3.739, 9.748], [3.724, 3.656, 9.456], [0.268, 4.088, 5.571], [0.856, 7.983, 5.672], [9.116, 4.851, 23.6], [5.161, 8.159, 19.951], [2.572, 3.098, 23.224], [9.676, 2.881, 14.56], [9.113, 1.352, 23.596], [1.1, 10.099, 21.838], [10.486, 8.348, 22.125], [7.298, 7.666, 16.492], [3.528, 10.18, 14.848], [1.098, 3.1, 21.837], [3.814, 5.889, 16.557], [5.122, 6.602, 17.957], [1.122, 2.674, 16.44], [3.823, 10.106, 21.641], [0.462, 5.396, 17.327], [2.572, 10.099, 23.226], [2.572, 6.598, 23.22], [7.823, 6.599, 23.228], [3.692, 7.914, 16.097], [1.098, 3.646, 18.23], [5.238, 8.351, 22.122], [0.586, 9.356, 16.385], [3.866, 8.351, 23.592], [6.307, 0.82, 18.285], [6.802, 7.676, 18.362], [7.379, 9.575, 18.725], [7.819, 3.098, 23.224], [2.421, 2.405, 19.161], [8.579, 3.251, 19.572], [6.574, 3.572, 16.58], [1.423, 1.35, 23.652], [5.097, 1.356, 19.856], [3.866, 4.848, 23.59], [10.486, 1.349, 22.125], [4.229, 3.126, 19.23], [6.675, 8.353, 23.652], [6.348, 3.098, 21.834], [5.283, 4.896, 15.832], [9.673, 2.901, 17.995], [4.79, 5.916, 10.247], [9.233, 10.266, 19.501], [3.825, 6.601, 21.636], [10.6, 0.314, 15.108], [6.351, 6.601, 21.838], [5.234, 1.348, 22.124], [1.425, 4.852, 23.65], [8.432, 6.55, 18.613], [9.074, 10.1, 21.641], [7.821, 10.099, 23.224], [10.484, 4.85, 22.125], [9.116, 8.349, 23.598], [3.923, 6.623, 19.595], [1.425, 8.346, 23.651], [10.591, 6.706, 18.981], [9.738, 1.783, 16.242], [7.87, 1.395, 19.53], [2.941, 5.61, 14.797], [10.488, 1.214, 20.055], [7.501, 1.562, 16.627], [9.073, 6.599, 21.642], [1.101, 6.599, 21.83], [6.674, 4.849, 23.649], [10.002, 10.563, 17.59], [10.464, 4.719, 19.846], [5.237, 4.849, 22.12], [6.672, 1.349, 23.651], [3.819, 3.095, 21.637], [3.865, 1.351, 23.6], [4.843, 4.864, 20.064], [9.07, 3.103, 21.64], [10.324, 8.552, 19.934], [6.352, 10.1, 21.832], [2.096, 7.136, 19.059], [9.091, 0.235, 12.369], [5.822, 0.802, 14.698], [2.368, 0.011, 19.638], [5.061, 2.398, 17.464], [6.573, 3.11, 14.465], [0.85, 4.622, 15.016], [3.007, 7.76, 13.773], [3.101, 4.661, 18.019], [8.18, 4.615, 16.048], [8.821, 6.473, 16.505], [7.002, 3.825, 18.605], [10.262, 7.81, 17.223], [4.704, 4.669, 13.342], [1.835, 1.133, 13.707], [9.48, 6.164, 14.447], [8.236, 4.125, 14.043]]}, "run_times": ["melt and quench of 2 cells with the learned potential PET-MAD, 64 runs (161 atoms): 1,983 to 5,101 s each on 4 vCPUs (AMD EPYC, Intel Xeon).", "r²SCAN relaxation, 127 runs (161 atoms): 94 to 748 s each on 16 vCPUs (AMD EPYC, Intel Xeon).", "HSE06 single point, 4 runs (161 atoms): 388 to 964 s each on 16 vCPUs (AMD EPYC, Intel Xeon)."]}